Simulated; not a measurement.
{"material": "AlN with Mg on 16.7% of the cation sites and Si on 16.7% of the cation sites, as a (0001) film at +3% biaxial strain", "series": ["AlN with 8 Mg on cation sites and 8 X on cation sites, in a cell of 48 formula units, as a film at +3% strain: the element X changes", "AlN with n Mg on cation sites and n Si on cation sites, in a cell of 48 formula units, as a film at +3% strain: the number n changes", "AlN with 8 Mg on cation sites and 8 Si on cation sites, in a cell of 48 formula units, as a film: the strain changes", "AlN with 8 X on cation sites and 8 Si on cation sites, in a cell of 48 formula units, as a film at +3% strain: the element X changes"], "method": "Plane-wave PAW DFT in our DFT code, with static nuclei, in a neutral periodic cell of 48 formula units, Al32Mg8Si8N48. Structures were searched with the learned potential PET-MAD, which also proposed the steps, and relaxed on r²SCAN+rVV10's forces at the k-point (¼, ¼, ¼). Values in r²SCAN, PBEsol and LDA are each relaxed again in that functional, on its own lattice, and HSE06's are single points on the r²SCAN+rVV10 structures. Energies, gaps and charges are taken on four k-points that include Γ, after a search for lower electronic states, which also tries spin in the main method, and in the others if the gap is narrow. A gap is between the last filled and the first empty level there, a defect's included. The smooth cutoff is centred at 570 eV, or 510 eV in HSE06. The film is a bulk cell with no surfaces, whose plane is held at this strain from the same composition's stress-free wurtzite phase (positive is tensile). Its height is free. The cations are in one fixed quasi-random arrangement. Coordinations are Hoppe's effective ones, with their weighted bond lengths. The dopants' and vacancies' sites aren't searched again in the reversed state, so it can differ in energy. Uniform reversal is a climbing elastic band on which the columns of atoms along c are held in step. The atoms are otherwise free. A barrier is its top over the starting state. That top wasn't tested for a second unstable direction, so a lower way may lie beside it. The polarisation is half the charge that a reversal moves along c, by Berry phases. Those phases, and the images' and the reversed state's energies, are at (¼, ¼, ¼). The steepest slope is the field along c at which the band's own path would run downhill throughout. Nothing is relaxed in a field, so it only estimates the intrinsic coercive field. Real films switch by nuclei and moving walls, at lower fields. The free path holds no atoms, and its barrier depends on the cell's size. It was searched with PET-MAD, on which its way between the saddles rests. The other methods have only the saddle that is highest in the main one.", "known_errors": ["The checks against measurements give mean differences, for r²SCAN+rVV10 unless another method is named. Our marks were set beforehand. A value's is in brackets, and changes between compositions or stresses have to be within 50% of their size, with 80% going the right way.", "The polarisation, against the remanent one of AlScN, AlBN, AlYN, AlGdN, GaScN and ZnMgO films: 7% off on 15 values (mark 10%); the changes are 37% off; 6 of 6 go the right way. This met our marks.", "The steepest slope of a uniform reversal's energy against its polarisation, in stress-free cells, against alloy films' coercive fields: 4.0 times as large on 9 values (mark 50%). This missed our marks. In clamped AlScN it's 6 times. Films switch by nuclei and moving walls.", "That slope's relative changes, against those of coercive fields: the changes are 39% off; 12 of 14 go the right way. This met our marks.", "Barriers have no measured values. Other dopants weren't checked, nor the effects of vacancies.", "VASP's r²SCAN+rVV10 differs by 1% on 6 barriers (of 228 meV per formula unit on average).", "In undoped crystals, on 24 barriers (of 409 meV per formula unit on average), the differences from the RPA are 3% for r²SCAN+rVV10, 4% for r²SCAN, 8% for PBEsol, 4% for LDA and 2% for HSE06.", "The free path is searched twice, the second time harder, and the lower sound one is kept. ", "Our DFT code warns that the Berry phases' mesh is coarse, but 2×2×4 k-points changed 7 polarisations by 0.2% at most.", "Another quasi-random arrangement of the dopants changed 12 uniform barriers by 4% on average, and 19 meV per formula unit at most."], "starting_state": {"r²SCAN+rVV10": {"a_A": 3.21, "c_A": 4.884, "c_over_a": 1.522, "mean_u": 0.3908, "least_and_most_buckling_of_a_column_A": [0.33, 0.67], "volume_per_cation_site_A3": 21.79, "by_element": {"Al": {"coordination": 3.9, "bond_A": 1.91, "bader_charge_e": 2.49}, "Mg": {"coordination": 3.9, "bond_A": 2.067, "bader_charge_e": 1.7}, "Si": {"coordination": 3.9, "bond_A": 1.786, "bader_charge_e": 3.12}, "N": {"coordination": 3.6, "bond_A": 1.893, "bader_charge_e": -2.47}}, "mean_stress_in_the_plane_GPa": 11.6}, "gap_eV": {"r²SCAN+rVV10": 3.27, "HSE06": 4.05}}, "uniform_reversal": {"by the layered hexagonal structure": {"motion": "Each buckled layer flattens, and buckles the other way.", "barrier_meV_per_formula_unit": {"r²SCAN+rVV10": 236.3, "r²SCAN": 245.2, "PBEsol": 202.9, "LDA": 199.8, "HSE06": 236.5}, "polarisation_uC_per_cm2": {"r²SCAN+rVV10": 120.4, "r²SCAN": 120.5, "PBEsol": 118.7, "LDA": 120.4}, "steepest_slope_as_a_field_there_and_back_MV_per_cm": {"r²SCAN+rVV10": [26.1, 26.1], "r²SCAN": [26.9, 26.8], "PBEsol": [22.6, 22.7], "LDA": [22.8, 22.8]}, "reversed_state's_energy_meV_per_formula_unit": {"r²SCAN+rVV10": 1.2, "r²SCAN": 1.3, "PBEsol": 0.9, "LDA": 0.8}, "r²SCAN+rVV10": {"anions'_mean_travel_against_the_cations_A": 1.065, "effective_charge_of_an_anion_over_that_travel_e": -3.07, "images": {"charge_switched_uC_per_cm2": [0.0, 7.5, 17.1, 30.8, 51.8, 82.1, 121.0, 158.7, 189.0, 210.2, 224.0, 233.3, 240.7], "energy_meV_per_formula_unit": [0.0, 13.0, 44.7, 92.7, 154.2, 211.6, 236.5, 212.9, 155.8, 93.1, 44.6, 14.0, 1.2], "largest_force_left_eV_per_A": 0.04}}, "top": {"r²SCAN+rVV10": {"a_A": 3.21, "c_A": 4.264, "c_over_a": 1.328, "mean_u": 0.5004, "least_and_most_buckling_of_a_column_A": [-0.01, 0.01], "volume_per_cation_site_A3": 19.02, "by_element": {"Al": {"coordination": 4.1, "bond_A": 1.895, "bader_charge_e": 2.53}, "Mg": {"coordination": 4.6, "bond_A": 2.021, "bader_charge_e": 1.7}, "Si": {"coordination": 3.8, "bond_A": 1.776, "bader_charge_e": 3.16}, "N": {"coordination": 4.0, "bond_A": 1.881, "bader_charge_e": -2.5}}, "mean_stress_in_the_plane_GPa": -13.2}, "gap_eV": {"r²SCAN+rVV10": 3.49, "HSE06": 4.21}}}}, "lowest_free_path_found": {"search": "PET-MAD relaxed 10 paths, towards 1 reversed state. The one that was kept, by its r²SCAN+rVV10 top, began as the route by the layered hexagonal structure, taken by single columns. It has 19 high summits in PET-MAD, of which r²SCAN+rVV10 refined 1.", "barrier_meV_per_formula_unit": {"r²SCAN+rVV10": 74.6, "r²SCAN": 72.6, "PBEsol": 70.6, "LDA": 72.8, "HSE06": 72.8}, "r²SCAN+rVV10": {"barrier_eV_per_cell": 3.58, "barrier_over_the_lowest_uniform_one": 0.32, "columns_at_the_top": {"under a fifth of the way": 13, "on their way": 2, "over four fifths of the way": 9}}, "top": {"r²SCAN+rVV10": {"a_A": 3.21, "c_A": 4.902, "c_over_a": 1.527, "mean_u": 0.4851, "least_and_most_buckling_of_a_column_A": [-0.65, 0.68], "volume_per_cation_site_A3": 21.87, "by_element": {"Al": {"coordination": 3.8, "bond_A": 1.902, "bader_charge_e": 2.5}, "Mg": {"coordination": 3.9, "bond_A": 2.067, "bader_charge_e": 1.7}, "Si": {"coordination": 3.9, "bond_A": 1.792, "bader_charge_e": 3.12}, "N": {"coordination": 3.6, "bond_A": 1.889, "bader_charge_e": -2.47}}, "mean_stress_in_the_plane_GPa": 9.6}, "gap_eV": {"r²SCAN+rVV10": 3.16, "HSE06": 3.94}}}, "changes": {"from": "AlN with Mg on 16.7% of the cation sites and Si on 16.7% of the cation sites, as a (0001) film at 0% biaxial strain", "the barrier to uniform reversal by the layered hexagonal structure, in meV per formula unit": {"r²SCAN+rVV10": -197.1, "r²SCAN": -193.4, "PBEsol": -192.3, "LDA": -200.9, "HSE06": -195.6, "methods_agree_on_the_sign": "yes"}, "the barrier on the lowest free path found, in meV per formula unit": {"r²SCAN+rVV10": -12.4, "r²SCAN": -11.6, "PBEsol": -14.2, "LDA": -14.8, "HSE06": -12.7, "methods_agree_on_the_sign": "yes"}, "the polarisation that reverses by the layered hexagonal structure, in μC/cm²": {"r²SCAN+rVV10": -14.0, "r²SCAN": -13.7, "PBEsol": -14.6, "LDA": -15.1, "methods_agree_on_the_sign": "yes"}}, "r²SCAN+rVV10_structure_at_the_top_by_the_layered_hexagonal_structure": {"cell_A": [[9.629, 0.0, 0.0], [0.0, 11.119, 0.0], [0.0, 0.0, 8.527]], "fractional_positions": {"Al": "0.0020 0.9972 0.9760; 0.1684 0.2502 0.9771; 0.0021 0.1646 0.2223; 0.9988 0.9957 0.4688; 0.1686 0.2495 0.4675; 0.0008 0.1649 0.7223; 0.1602 0.4140 0.7214; 0.9986 0.6679 0.2245; 0.1710 0.9121 0.2236; 0.0031 0.5011 0.4687; 0.9920 0.6651 0.7200; 0.1655 0.9168 0.7216; 0.3369 0.1663 0.2278; 0.4977 0.4188 0.2225; 0.4967 0.2534 0.4906; 0.3294 0.5002 0.9532; 0.5001 0.7480 0.9629; 0.5016 0.9176 0.2170; 0.5044 0.7493 0.4824; 0.5039 0.9175 0.7289; 0.8365 0.2523 0.9698; 0.6621 0.1738 0.2258; 0.6678 0.0009 0.4702; 0.8352 0.2474 0.4750; 0.6691 0.1671 0.7199; 0.8372 0.4150 0.7134; 0.6681 0.4944 0.9619; 0.8298 0.9198 0.2091; 0.6647 0.5005 0.4838; 0.8297 0.7550 0.4721; 0.6731 0.6672 0.7289; 0.8327 0.9197 0.7353", "Mg": "0.1703 0.4182 0.2228; 0.3336 0.9990 0.9718; 0.3361 0.9968 0.4739; 0.3301 0.1616 0.7180; 0.5005 0.4205 0.7227; 0.3350 0.6727 0.7254; 0.6644 0.0090 0.9750; 0.8321 0.7493 0.9732", "Si": "0.0033 0.4991 0.9754; 0.1653 0.7451 0.9568; 0.1634 0.7463 0.4885; 0.4985 0.2553 0.9556; 0.3352 0.6649 0.2206; 0.3295 0.5017 0.4920; 0.8324 0.4180 0.2311; 0.6656 0.6615 0.2180", "N": "0.0031 0.9962 0.2241; 0.1657 0.2442 0.2206; 0.9996 0.1649 0.4682; 0.1725 0.4242 0.4756; 0.0019 0.0004 0.7209; 0.1550 0.2544 0.7241; 0.9999 0.1651 0.9768; 0.1574 0.4229 0.9686; 0.9830 0.5015 0.2207; 0.1757 0.7393 0.2251; 0.0068 0.6683 0.4690; 0.1567 0.8965 0.4701; 0.9967 0.5015 0.7246; 0.1530 0.7493 0.7215; 0.0163 0.6554 0.9760; 0.1551 0.8950 0.9758; 0.3316 0.9976 0.2217; 0.5004 0.2574 0.2207; 0.3344 0.1761 0.4661; 0.4897 0.4284 0.4693; 0.3324 0.9846 0.7237; 0.5088 0.2491 0.7272; 0.3434 0.1832 0.9798; 0.4972 0.4155 0.9767; 0.3418 0.5139 0.2276; 0.4983 0.7346 0.2269; 0.3226 0.6638 0.4676; 0.5124 0.9077 0.4641; 0.3208 0.4995 0.7171; 0.5139 0.7490 0.7212; 0.3233 0.6692 0.9790; 0.5047 0.9045 0.9820; 0.6684 0.0081 0.2296; 0.8345 0.2627 0.2220; 0.6667 0.1736 0.4716; 0.8353 0.4177 0.4657; 0.6687 0.0035 0.7146; 0.8362 0.2519 0.7230; 0.6607 0.1900 0.9753; 0.8455 0.4234 0.9793; 0.6753 0.4982 0.2239; 0.8241 0.7442 0.2279; 0.6680 0.6623 0.4557; 0.8342 0.9171 0.4702; 0.6803 0.5043 0.7224; 0.8332 0.7503 0.7152; 0.6565 0.6554 0.9912; 0.8397 0.9214 0.9742"}}, "run_times": ["one route's r²SCAN+rVV10 relaxations and elastic bands in our DFT code, with starts and steps from PET-MAD (96 atoms): 537 s on 8 vCPUs (AMD EPYC 9755).", "a search for paths with PET-MAD, and its r²SCAN+rVV10 saddles in our DFT code, 2 runs (96 atoms): 2,498 to 5,420 s each on 16 vCPUs (Intel Xeon 6975P-C).", "r²SCAN+rVV10 single points in our DFT code, with a search for lower electronic states and Bader charges (96 atoms): 266 s on 8 vCPUs (AMD EPYC 9755).", "the phases, bands and saddle relaxed again in r²SCAN, in our DFT code, with steps from PET-MAD (96 atoms): 407 s on 8 vCPUs (AMD EPYC 9755).", "r²SCAN single points in our DFT code, with a search for lower electronic states (96 atoms): 56 s on 8 vCPUs (AMD EPYC 9755).", "the phases, bands and saddle relaxed again in PBEsol, in our DFT code, with steps from PET-MAD (96 atoms): 382 s on 8 vCPUs (AMD EPYC 9755).", "PBEsol single points in our DFT code, with a search for lower electronic states (96 atoms): 38 s on 8 vCPUs (AMD EPYC 9755).", "the phases, bands and saddle relaxed again in LDA, in our DFT code, with steps from PET-MAD (96 atoms): 238 s on 8 vCPUs (AMD EPYC 9755).", "LDA single points in our DFT code, with a search for lower electronic states (96 atoms): 48 s on 8 vCPUs (AMD EPYC 9755).", "HSE06 single points in our DFT code, with a search for lower electronic states (96 atoms): 24 s on one H100.", "r²SCAN+rVV10 single points in our DFT code, with a search for lower electronic states and Berry phases (96 atoms): 124 s on 8 vCPUs (AMD EPYC 9755).", "r²SCAN single points in our DFT code, with a search for lower electronic states and Berry phases (96 atoms): 163 s on 8 vCPUs (AMD EPYC 9755).", "PBEsol single points in our DFT code, with a search for lower electronic states and Berry phases (96 atoms): 79 s on 8 vCPUs (AMD EPYC 9755).", "LDA single points in our DFT code, with a search for lower electronic states and Berry phases (96 atoms): 70 s on 8 vCPUs (AMD EPYC 9755)."]}